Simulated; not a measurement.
{"formula": "PbSO4", "space_group": "Pnma", "property": "relaxed structure and ground state", "method": {"name": "r²SCAN0", "program": "dft", "in_general": "The crystal is relaxed with density functional theory in a plane-wave PAW code, using r²SCAN0, a hybrid of r²SCAN with a quarter of exact exchange, with spin. DFT starts from a learned potential's guess (PET-MAD or PET-OMat) where that lies near the starting structure, and from the starting structure too where the guess goes far. A few collinear magnetic orders are tried wherever a moment survives, and the relaxation keeps the starting symmetry unless such an order lowers it. All this is at 0 K, for perfectly ordered crystals, without zero-point energy, spin–orbit coupling, a Hubbard U or long-range dispersion forces. Here r²SCAN relaxes each crystal first and searches its magnetic orders. r²SCAN0 then relaxes it again on a coarser k-mesh, and its energy is corrected to the usual mesh by the change that r²SCAN shows between the two. In HSE06, where we tested it, that leaves an error of about 2 meV per atom in an insulator, and up to 20 in a metal. Where both functionals give a crystal no moments and a gap of over 0.15 eV, and r²SCAN shows that the coarser mesh displaces its structure, that is corrected in the same way.", "caveats": ["Spin–orbit coupling, which is left out, may narrow this gap. In our tests on 186 insulators with lead, pooled over methods from PBE and r²SCAN to hybrids and G₀W₀, it took 0.3 eV off the gap in the median, and up to 1.4."]}, "structure": {"cell": {"a": 8.438, "b": 5.405, "c": 6.964}, "sites": [["Pb", "4c", 0.1954, 0.25, 0.1713], ["S", "4c", 0.0656, 0.25, 0.6809], ["O", "4c", 0.1943, 0.25, 0.539], ["O", "4c", 0.4099, 0.25, 0.9079], ["O", "8d", 0.0827, 0.0278, 0.8029]], "relaxed_in": "r²SCAN0", "starting_structure": "a measured one from the Crystallography Open Database", "before_relaxation": {"space_group": "Pnma", "cell": {"a": 8.48, "b": 5.398, "c": 6.958}, "sites": [["Pb", "4c", 0.1878, 0.25, 0.1672], ["S", "4c", 0.0638, 0.25, 0.6837], ["O", "4c", 0.1928, 0.25, 0.5474], ["O", "4c", 0.4079, 0.25, 0.9047], ["O", "8d", 0.0809, 0.0253, 0.809]]}}, "values": {"volume_Å3_per_atom": 13.23, "density_g_per_cm3": 6.34, "formation_energy_eV_per_atom": -1.604, "band_gap_eV": 6.72, "least_direct_gap_eV": 7.05, "magnetic_order": "none"}, "measured": ["Measured at an unlisted temperature: a = 8.480 Å, b = 5.398 Å and c = 6.958 Å (Antao, American Mineralogist, 2012; COD 9015524). The relaxed volume is 0.3% smaller. In the measured cell, the relaxed fractional coordinates put every atom within 0.07 Å of its measured place."], "notes_on_the_results": {"notes": ["Relaxed PbSO₄: space group Pnma, 24 atoms in the primitive cell, 13.23 Å³ per atom, 6.34 g/cm³", "Neighbours: Pb has 10 O at 2.56 to 3.00 Å [2 more O at 3.29 Å]. S has 4 O (1 at 1.45, 1 at 1.47 and 2 at 1.48 Å). O1 has 1 S at 1.47 Å and 3 Pb (1 at 2.56 and 2 at 3.00 Å). O2 has 1 S at 1.45 Å and 1 Pb at 2.58 Å (S–O–Pb 160°). O3 has 1 S at 1.48 Å and 3 Pb (1 at 2.57, 1 at 2.79 and 1 at 2.99 Å).", "Formation energy: −1.604 eV per atom, from fcc Pb (space group Fm-3m), orthorhombic S₈ (space group Fddd) and O₂ molecules.", "Magnetism: no moments.", "r²SCAN had relaxed the crystal to 13.33 Å³ per atom.", "Band gap (r²SCAN0): 6.72 eV, indirect, from Γ to the zone-boundary point k = (0, 0.5, 0.5). The least direct gap is 7.05 eV, at the zone-boundary point k = (0, 0.5, 0.5). Spin–orbit coupling, which is left out, may narrow this gap. In our tests on 186 insulators with lead, pooled over methods from PBE and r²SCAN to hybrids and G₀W₀, it took 0.3 eV off the gap in the median, and up to 1.4. On this structure r²SCAN's gap is 4.75 eV, from a point near k = (0, 0.22, 0) to the zone-boundary point k = (0, 0.5, 0.5), and its least direct gap is 4.99 eV. Here k is in the reciprocal axes of the conventional cell."]}, "run_times": {"this_calculation": ["r²SCAN single point, 3 runs (24 atoms): from 9 s (12 k-points) to 35 s (36 k-points, spin-polarised) on 4 vCPUs, summing to 68 s.", "r²SCAN relaxation, 2 runs (24 atoms): 10 s (120 k-points, 2 steps) and 30 s (36 k-points, 10 steps) on 16 vCPUs (AMD EPYC).", "r²SCAN0 relaxation (24 atoms, 12 k-points, 9 steps): 3.4 min on 16 vCPUs (AMD EPYC).", "r²SCAN single point with band energies, 2 runs (24 atoms, 36 k-points): 8 s (bands at 24 k-points) and 10 s (bands at 57 k-points) on 16 vCPUs (AMD EPYC).", "r²SCAN0 single point with band energies (24 atoms, 24 k-points, bands at 3 k-points): 62 s on 16 vCPUs (AMD EPYC).", "Together these used 90 vCPU-minutes."]}}